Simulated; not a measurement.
{"formula": "TiV2Ga3", "space_group": "Cmmm", "property": "Bader charges", "method": {"name": "r²SCAN, with Bader's analysis of the density", "program": "our DFT code", "known_error": "In our tests on over 100 crystals, our DFT code's and VASP's mean charges of an element differed by 0.01 e in the median, and by about 0.3 e at most, in perchlorates, where our DFT code's match a calculation with all the electrons."}, "notes": ["Sites are numbered by element in the order of the structure's list, and are given only where an element's atoms differ by 0.05 e or more.", "A Bader charge is not an oxidation state: in a salt it's usually smaller, and in an alloy it also counts how the atoms share the space.", "Our own script averages the atoms' charges, and gives any maximum of the density on a bond between two like atoms of a non-metal or metalloid to those atoms.", "Electrons between the atoms, as in an electride, count as an atom's unless the density has a maximum there.", "The remaining notes are on the crystal's structure and ground state.", "r²SCAN's large moments on V made several metals' volumes over 5% too large in our tests."], "caution": "The crystal's structure or ground state is in some doubt; see the notes after the results.", "values": {"mean_charges_e": {"Ti": 1.06, "V": 0.59, "Ga": -0.74}, "charges_of_unlike_sites_e": {"Ga1": -0.78, "Ga2": -0.73}, "mean_basin_volumes_Å3": {"Ti": 11.2, "V": 12.4, "Ga": 17.4}}, "structure": {"cell": {"a": 3.891, "b": 11.53, "c": 3.925}, "sites": [["Ti", "2a", 0, 0, 0], ["V", "4i", 0, 0.3266, 0], ["Ga", "2c", 0.5, 0, 0.5], ["Ga", "4j", 0, 0.1664, 0.5]], "relaxed_in": "r²SCAN", "starting_structure": "a calculated one from the Alexandria database"}, "ground_state": {"method": "r²SCAN", "program": "our DFT code", "energy_above_hull_meV_per_atom": 0, "magnetic_order": "antiferromagnetic"}, "notes_on_the_results": {"notes": ["The remaining notes are on the crystal's structure and ground state.", "Only some starts reach its moments, and DFT often gives such a metal moments that the real one lacks, so this one's may not be real."]}, "run_times": {"this_property": ["Our DFT code, r²SCAN single point with Bader charges (12 atoms, 540 k-points, spin-polarised): 27 s on 16 vCPUs (AMD EPYC)."]}}